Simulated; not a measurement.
{"material": "amorphous Ga₂Zr₂O₇ on 4H-SiC", "family": "amorphous insulators on GaN and silicon carbide", "design": {"channel": "4H-SiC", "host": "Zr", "guest": "Ga", "share": 0.5, "nitrogen": 0}, "what": "one periodic stack of amorphous Ga₂Zr₂O₇ and 4H-SiC(0001), with two interfaces", "formula": "Ga18Zr18C120H24O75Si120", "method": "Quenched from the melt with the learned potential PET-MAD, and partly relaxed in r²SCAN with the channel's inner planes held. The barriers use this stack's line-up, HSE06 edges for the channel, and dielectric-dependent PBE0 edges for the vibrating glass. The channel is two mirrored halves, whose backs are capped with hydrogen and face each other across a gap.", "check_against_measurements": {"summary": "Barriers for holes were compared with 18 photoemission values from three groups, mostly of simple oxides on GaN. A change of insulator within one group's values was 0.63 eV off, against 1.03 eV for predicting no change, but among the metal oxides alone it was hardly better than predicting no change. Barriers for electrons failed the same check (1.6 eV off, no better than no change), and oxynitrides, the interface's own dipole and the other properties are unchecked.", "properties": {"barrier for holes": {"bar": "missed, with an error in a change of 0.63 eV, where 0.5 was allowed and predicting no change gives 1.03", "least_change_taken_as_resolved": "0.65 eV"}}, "failed": {"barrier for electrons": "an error in a change of 1.63 eV, against a bar of 0.50 and 1.60 for predicting no change"}}, "known_limit": "Against 12 measured cases on GaN and SiC, ten of this method's conduction edges were within about 0.8 eV, as often high as low. MgO's was about 3 eV too low, and that of an oxide of Al and Ti 1.5 eV too high. So a change in the barrier for electrons between insulators was no better than predicting none.", "caveats": ["By our own rule, a cell is partly crystallised if its cations' strongest Bragg peak is over half a perfect crystal's. Glassy ones have 0.15 to 0.4 of it, and some lie between.", "The hybrid's gaps of these glasses can miss those of real films by about 2 eV either way. Silica's is 9.9 eV against a measured 8.9 (Afanas'ev and Stesmans, 2000), and MgO's barriers on GaN are 2.3 eV for holes and 0.1 for electrons, against a measured 1.2 and 2.8 (Supardan and colleagues, 2019)."], "quench_ps": 13.8, "partly_crystallised": false, "strongest_bragg_peak_of_the_cations": 0.226, "barriers_ev": {"electrons": 0.139, "holes": 2.371}, "r2scan_gap_at_one_k_point_ev": 2.681, "largest_force_left_ev_angstrom": 0.072, "structure_from_learned_potential": {"lattice_angstrom": [[9.228, 5.328, 0.0], [-9.228, 5.328, 0.0], [0.0, 0.0, 45.199]], "sites_fractional": [["Si", 0.9988, 0.4976, 0.6073], ["Si", 0.1688, 0.8321, 0.6051], ["Si", 0.0041, 0.0047, 0.6074], ["Si", 0.169, 0.3371, 0.6039], ["Si", 0.3354, 0.6688, 0.6075], ["Si", 0.3336, 0.1661, 0.6057], ["Si", 0.5004, 0.4992, 0.6061], ["Si", 0.6655, 0.8264, 0.6091], ["Si", 0.5025, 0.9987, 0.6048], ["Si", 0.6671, 0.333, 0.6056], ["Si", 0.8335, 0.6656, 0.6074], ["Si", 0.8354, 0.1695, 0.6069], ["C", 0.1661, 0.664, 0.593], ["C", 0.3349, 1.0, 0.5919], ["C", 0.1685, 0.1681, 0.592], ["C", 0.3363, 0.5039, 0.5922], ["C", 0.5028, 0.8324, 0.5929], ["C", 0.4997, 0.3323, 0.5923], ["C", 0.6685, 0.6654, 0.5928], ["C", 0.8331, 0.9983, 0.5948], ["C", 0.6678, 0.1668, 0.592], ["C", 0.8345, 0.5001, 0.5928], ["C", 0.0009, 0.835, 0.5934], ["C", 0.0006, 0.335, 0.5919], ["Si", 0.1664, 0.6656, 0.5509], ["Si", 0.3335, 0.0001, 0.5503], ["Si", 0.1668, 0.1665, 0.5504], ["Si", 0.3342, 0.5014, 0.5506], ["Si", 0.5008, 0.8329, 0.551], ["Si", 0.4998, 0.3332, 0.5505], ["Si", 0.6672, 0.6668, 0.551], ["Si", 0.8328, 0.9991, 0.5517], ["Si", 0.667, 0.1667, 0.5505], ["Si", 0.8336, 0.5002, 0.5509], ["Si", 0.9996, 0.8337, 0.5511], ["Si", 0.9997, 0.3339, 0.5505], ["C", 0.1667, 0.5, 0.5368], ["C", 0.3333, 0.8333, 0.5368], ["C", 0.1667, 1.0, 0.5368], ["C", 0.3333, 0.3333, 0.5368], ["C", 0.5, 0.6667, 0.5368], ["C", 0.5, 0.1667, 0.5368], ["C", 0.6667, 0.5, 0.5368], ["C", 0.8333, 0.8333, 0.5368], ["C", 0.6667, 1.0, 0.5368], ["C", 0.8333, 0.3333, 0.5368], ["C", 0.0, 0.6667, 0.5368], ["C", 0.0, 0.1667, 0.5368], ["Si", 0.1667, 0.5, 0.4949], ["Si", 0.3333, 0.8333, 0.4949], ["Si", 0.1667, 1.0, 0.4949], ["Si", 0.3333, 0.3333, 0.4949], ["Si", 0.5, 0.6667, 0.4949], ["Si", 0.5, 0.1667, 0.4949], ["Si", 0.6667, 0.5, 0.4949], ["Si", 0.8333, 0.8333, 0.4949], ["Si", 0.6667, 1.0, 0.4949], ["Si", 0.8333, 0.3333, 0.4949], ["Si", 0.0, 0.6667, 0.4949], ["Si", 0.0, 0.1667, 0.4949], ["C", 0.1667, 0.6667, 0.4809], ["C", 0.3333, 0.0, 0.4809], ["C", 0.1667, 0.1667, 0.4809], ["C", 0.3333, 0.5, 0.4809], ["C", 0.5, 0.8333, 0.4809], ["C", 0.5, 0.3333, 0.4809], ["C", 0.6667, 0.6667, 0.4809], ["C", 0.8333, 0.0, 0.4809], ["C", 0.6667, 0.1667, 0.4809], ["C", 0.8333, 0.5, 0.4809], ["C", 0.0, 0.8333, 0.4809], ["C", 0.0, 0.3333, 0.4809], ["Si", 0.1667, 0.6667, 0.4392], ["Si", 0.3333, 0.0, 0.4392], ["Si", 0.1667, 0.1667, 0.4392], ["Si", 0.3333, 0.5, 0.4392], ["Si", 0.5, 0.8333, 0.4392], ["Si", 0.5, 0.3333, 0.4392], ["Si", 0.6667, 0.6667, 0.4392], ["Si", 0.8333, 0.0, 0.4392], ["Si", 0.6667, 0.1667, 0.4392], ["Si", 0.8333, 0.5, 0.4392], ["Si", 0.0, 0.8333, 0.4392], ["Si", 0.0, 0.3333, 0.4392], ["C", 1.0, 0.5, 0.4254], ["C", 0.1667, 0.8333, 0.4254], ["C", 0.0, 0.0, 0.4254], ["C", 0.1667, 0.3333, 0.4254], ["C", 0.3333, 0.6667, 0.4254], ["C", 0.3333, 0.1667, 0.4254], ["C", 0.5, 0.5, 0.4254], ["C", 0.6667, 0.8333, 0.4254], ["C", 0.5, 1.0, 0.4254], ["C", 0.6667, 0.3333, 0.4254], ["C", 0.8333, 0.6667, 0.4254], ["C", 0.8333, 0.1667, 0.4254], ["Si", 1.0, 0.5, 0.3835], ["Si", 0.1667, 0.8333, 0.3835], ["Si", 0.0, 0.0, 0.3835], ["Si", 0.1667, 0.3333, 0.3835], ["Si", 0.3333, 0.6667, 0.3835], ["Si", 0.3333, 0.1667, 0.3835], ["Si", 0.5, 0.5, 0.3835], ["Si", 0.6667, 0.8333, 0.3835], ["Si", 0.5, 1.0, 0.3835], ["Si", 0.6667, 0.3333, 0.3835], ["Si", 0.8333, 0.6667, 0.3835], ["Si", 0.8333, 0.1667, 0.3835], ["C", 0.1667, 0.6667, 0.3695], ["C", 0.3333, 0.0, 0.3695], ["C", 0.1667, 0.1667, 0.3695], ["C", 0.3333, 0.5, 0.3695], ["C", 0.5, 0.8333, 0.3695], ["C", 0.5, 0.3333, 0.3695], ["C", 0.6667, 0.6667, 0.3695], ["C", 0.8333, 0.0, 0.3695], ["C", 0.6667, 0.1667, 0.3695], ["C", 0.8333, 0.5, 0.3695], ["C", 0.0, 0.8333, 0.3695], ["C", 0.0, 0.3333, 0.3695], ["H", 0.1667, 0.6667, 0.3458], ["H", 0.3333, 0.0, 0.3458], ["H", 0.1667, 0.1667, 0.3458], ["H", 0.3333, 0.5, 0.3458], ["H", 0.5, 0.8333, 0.3458], ["H", 0.5, 0.3333, 0.3458], ["H", 0.6667, 0.6667, 0.3458], ["H", 0.8333, 0.0, 0.3458], ["H", 0.6667, 0.1667, 0.3458], ["H", 0.8333, 0.5, 0.3458], ["H", 0.0, 0.8333, 0.3458], ["H", 0.0, 0.3333, 0.3458], ["Si", 0.9909, 0.5018, 0.0003], ["Si", 0.1635, 0.8387, 0.9983], ["Si", 0.998, 0.0049, 0.0013], ["Si", 0.1617, 0.3377, 0.9994], ["Si", 0.3309, 0.6734, 0.9982], ["Si", 0.3257, 0.1694, 0.9997], ["Si", 0.4954, 0.5084, 0.9991], ["Si", 0.6643, 0.8364, 0.001], ["Si", 0.5005, 0.0117, 0.9968], ["Si", 0.6607, 0.3404, 0.0001], ["Si", 0.8311, 0.6724, 0.0013], ["Si", 0.8317, 0.1724, 0.0009], ["C", 0.1626, 0.6706, 0.0121], ["C", 0.3314, 0.0035, 0.0126], ["C", 0.1628, 0.1717, 0.0144], ["C", 0.3287, 0.5058, 0.0132], ["C", 0.4977, 0.8408, 0.0124], ["C", 0.4933, 0.338, 0.0131], ["C", 0.6637, 0.6705, 0.0145], ["C", 0.8305, 0.0039, 0.0143], ["C", 0.6645, 0.1732, 0.0132], ["C", 0.8281, 0.5039, 0.0147], ["C", 0.9998, 0.8386, 0.014], ["C", 0.9966, 0.3382, 0.0144], ["Si", 0.1663, 0.6675, 0.0549], ["Si", 0.3332, 0.0002, 0.0549], ["Si", 0.1663, 0.1678, 0.0558], ["Si", 0.3325, 0.5012, 0.0551], ["Si", 0.4992, 0.8349, 0.0549], ["Si", 0.4986, 0.3343, 0.0552], ["Si", 0.6659, 0.6669, 0.0559], ["Si", 0.8329, 0.0006, 0.056], ["Si", 0.6659, 0.1675, 0.0553], ["Si", 0.8324, 0.5002, 0.056], ["Si", 0.0006, 0.8343, 0.0558], ["Si", 0.9997, 0.3343, 0.0558], ["C", 0.1667, 0.5, 0.0695], ["C", 0.3333, 0.8333, 0.0695], ["C", 0.1667, 1.0, 0.0695], ["C", 0.3333, 0.3333, 0.0695], ["C", 0.5, 0.6667, 0.0695], ["C", 0.5, 0.1667, 0.0695], ["C", 0.6667, 0.5, 0.0695], ["C", 0.8333, 0.8333, 0.0695], ["C", 0.6667, 1.0, 0.0695], ["C", 0.8333, 0.3333, 0.0695], ["C", 0.0, 0.6667, 0.0695], ["C", 0.0, 0.1667, 0.0695], ["Si", 0.1667, 0.5, 0.1114], ["Si", 0.3333, 0.8333, 0.1114], ["Si", 0.1667, 1.0, 0.1114], ["Si", 0.3333, 0.3333, 0.1114], ["Si", 0.5, 0.6667, 0.1114], ["Si", 0.5, 0.1667, 0.1114], ["Si", 0.6667, 0.5, 0.1114], ["Si", 0.8333, 0.8333, 0.1114], ["Si", 0.6667, 1.0, 0.1114], ["Si", 0.8333, 0.3333, 0.1114], ["Si", 0.0, 0.6667, 0.1114], ["Si", 0.0, 0.1667, 0.1114], ["C", 0.1667, 0.6667, 0.1254], ["C", 0.3333, 0.0, 0.1254], ["C", 0.1667, 0.1667, 0.1254], ["C", 0.3333, 0.5, 0.1254], ["C", 0.5, 0.8333, 0.1254], ["C", 0.5, 0.3333, 0.1254], ["C", 0.6667, 0.6667, 0.1254], ["C", 0.8333, 0.0, 0.1254], ["C", 0.6667, 0.1667, 0.1254], ["C", 0.8333, 0.5, 0.1254], ["C", 0.0, 0.8333, 0.1254], ["C", 0.0, 0.3333, 0.1254], ["Si", 0.1667, 0.6667, 0.1671], ["Si", 0.3333, 0.0, 0.1671], ["Si", 0.1667, 0.1667, 0.1671], ["Si", 0.3333, 0.5, 0.1671], ["Si", 0.5, 0.8333, 0.1671], ["Si", 0.5, 0.3333, 0.1671], ["Si", 0.6667, 0.6667, 0.1671], ["Si", 0.8333, 0.0, 0.1671], ["Si", 0.6667, 0.1667, 0.1671], ["Si", 0.8333, 0.5, 0.1671], ["Si", 0.0, 0.8333, 0.1671], ["Si", 0.0, 0.3333, 0.1671], ["C", 1.0, 0.5, 0.1809], ["C", 0.1667, 0.8333, 0.1809], ["C", 0.0, 0.0, 0.1809], ["C", 0.1667, 0.3333, 0.1809], ["C", 0.3333, 0.6667, 0.1809], ["C", 0.3333, 0.1667, 0.1809], ["C", 0.5, 0.5, 0.1809], ["C", 0.6667, 0.8333, 0.1809], ["C", 0.5, 1.0, 0.1809], ["C", 0.6667, 0.3333, 0.1809], ["C", 0.8333, 0.6667, 0.1809], ["C", 0.8333, 0.1667, 0.1809], ["Si", 1.0, 0.5, 0.2228], ["Si", 0.1667, 0.8333, 0.2228], ["Si", 0.0, 0.0, 0.2228], ["Si", 0.1667, 0.3333, 0.2228], ["Si", 0.3333, 0.6667, 0.2228], ["Si", 0.3333, 0.1667, 0.2228], ["Si", 0.5, 0.5, 0.2228], ["Si", 0.6667, 0.8333, 0.2228], ["Si", 0.5, 1.0, 0.2228], ["Si", 0.6667, 0.3333, 0.2228], ["Si", 0.8333, 0.6667, 0.2228], ["Si", 0.8333, 0.1667, 0.2228], ["C", 0.1667, 0.6667, 0.2368], ["C", 0.3333, 0.0, 0.2368], ["C", 0.1667, 0.1667, 0.2368], ["C", 0.3333, 0.5, 0.2368], ["C", 0.5, 0.8333, 0.2368], ["C", 0.5, 0.3333, 0.2368], ["C", 0.6667, 0.6667, 0.2368], ["C", 0.8333, 0.0, 0.2368], ["C", 0.6667, 0.1667, 0.2368], ["C", 0.8333, 0.5, 0.2368], ["C", 0.0, 0.8333, 0.2368], ["C", 0.0, 0.3333, 0.2368], ["H", 0.1667, 0.6667, 0.2604], ["H", 0.3333, 0.0, 0.2604], ["H", 0.1667, 0.1667, 0.2604], ["H", 0.3333, 0.5, 0.2604], ["H", 0.5, 0.8333, 0.2604], ["H", 0.5, 0.3333, 0.2604], ["H", 0.6667, 0.6667, 0.2604], ["H", 0.8333, 0.0, 0.2604], ["H", 0.6667, 0.1667, 0.2604], ["H", 0.8333, 0.5, 0.2604], ["H", 0.0, 0.8333, 0.2604], ["H", 0.0, 0.3333, 0.2604], ["O", 0.8449, 0.1854, 0.6421], ["O", 0.5108, 0.0348, 0.9605], ["Ga", 0.8147, 0.2183, 0.7707], ["Zr", 0.3422, 0.4287, 0.8252], ["Ga", 0.0614, 0.014, 0.8179], ["O", 0.7866, 0.183, 0.8084], ["Zr", 0.2101, 0.5151, 0.8797], ["O", 0.7537, 0.4172, 0.8605], ["Zr", 0.0039, 0.7244, 0.7915], ["Ga", 0.2981, 0.7507, 0.8348], ["Ga", 0.808, 0.7724, 0.8355], ["Zr", 0.1636, 0.2434, 0.6753], ["O", 0.5191, 0.0827, 0.8946], ["O", 0.6889, 0.1802, 0.6895], ["O", 0.9601, 0.9728, 0.9106], ["O", 0.3447, 0.4107, 0.6932], ["O", 0.619, 0.5374, 0.7181], ["Ga", 0.8991, 0.1146, 0.7249], ["O", 0.1557, 0.9512, 0.7723], ["O", 0.2932, 0.2478, 0.7498], ["O", 0.9879, 0.4207, 0.869], ["O", 0.4945, 0.5361, 0.9637], ["O", 0.235, 0.0281, 0.8331], ["O", 0.2369, 0.934, 0.9057], ["Zr", 0.0162, 0.1378, 0.8781], ["O", 0.1715, 0.3423, 0.6397], ["O", 0.4895, 0.7482, 0.6952], ["O", 0.6547, 0.5703, 0.9123], ["O", 0.0315, 0.0252, 0.6442], ["O", 0.9244, 0.683, 0.8377], ["O", 0.6696, 0.8376, 0.9644], ["O", 0.6523, 0.3502, 0.9639], ["O", 0.3474, 0.6072, 0.8429], ["O", 0.66, 0.324, 0.6419], ["Ga", 0.5429, 0.9273, 0.8863], ["O", 0.8712, 0.4795, 0.6963], ["O", 0.9883, 0.2434, 0.6939], ["Ga", 0.8654, 0.3121, 0.6719], ["O", 0.9453, 0.209, 0.9126], ["O", 0.6492, 0.7972, 0.6451], ["O", 0.8342, 0.6716, 0.9655], ["O", 0.7233, 0.0583, 0.7429], ["O", 0.9694, 0.4897, 0.9639], ["O", 0.499, 0.4958, 0.642], ["Ga", 0.8002, 0.2888, 0.8808], ["O", 0.4983, 0.9979, 0.6416], ["Zr", 0.4962, 0.6789, 0.9336], ["Zr", 0.6581, 0.4374, 0.8239], ["O", 0.1595, 0.8427, 0.9611], ["O", 0.1469, 0.3328, 0.9636], ["Zr", 0.5638, 0.0983, 0.7283], ["O", 0.2769, 0.4735, 0.7883], ["O", 0.3018, 0.1536, 0.9641], ["O", 0.4496, 0.3458, 0.8588], ["O", 0.2009, 0.1484, 0.8908], ["O", 0.0395, 0.7943, 0.6907], ["O", 0.1754, 0.6933, 0.8682], ["Ga", 0.1759, 0.3037, 0.7696], ["O", 0.7418, 0.1059, 0.8662], ["O", 0.7385, 0.3095, 0.748], ["Zr", 0.5523, 0.6283, 0.6764], ["O", 0.1717, 0.8279, 0.6415], ["Zr", 0.5095, 0.1713, 0.668], ["Ga", 0.432, 0.3613, 0.7226], ["O", 0.1729, 0.1976, 0.8036], ["Zr", 0.3706, 0.1225, 0.8725], ["Ga", 0.4281, 0.8375, 0.669], ["Zr", 0.352, 0.1367, 0.7928], ["Ga", 0.4863, 0.4212, 0.8975], ["Zr", 0.8286, 0.0024, 0.9375], ["O", 0.9866, 0.4926, 0.6448], ["O", 0.3325, 0.1566, 0.6428], ["Ga", 0.9653, 0.5884, 0.8677], ["O", 0.4671, 0.3585, 0.7994], ["O", 0.9644, 0.7009, 0.7454], ["Ga", 0.9542, 0.6263, 0.6676], ["O", 0.8426, 0.173, 0.9643], ["O", 0.5216, 0.1814, 0.8286], ["O", 0.4127, 0.97, 0.6953], ["O", 0.1807, 0.7271, 0.8042], ["O", 0.3783, 0.5091, 0.9039], ["O", 0.9093, 0.8535, 0.7995], ["O", 0.5059, 0.2483, 0.7094], ["Zr", 0.7932, 0.5296, 0.9339], ["O", 0.9721, 0.6457, 0.9079], ["O", 0.1917, 0.0794, 0.6951], ["Zr", 0.0811, 0.9204, 0.7294], ["Zr", 0.7842, 0.5077, 0.7356], ["O", 0.1704, 0.3279, 0.8565], ["Ga", 0.009, 0.3561, 0.9435], ["Zr", 0.1641, 0.0348, 0.9321], ["O", 0.7567, 0.3214, 0.9181], ["Zr", 0.1945, 0.7369, 0.9249], ["O", 0.3398, 0.691, 0.9614], ["O", 0.4606, 0.0811, 0.7659], ["O", 0.6559, 0.8769, 0.9095], ["O", 0.4448, 0.2461, 0.9139], ["O", 0.7982, 0.5264, 0.7867], ["O", 0.3827, 0.7601, 0.9054], ["Ga", 0.5657, 0.1899, 0.9341], ["O", 0.9231, 0.9682, 0.8488], ["O", 0.1324, 0.5202, 0.92], ["O", 0.9305, 0.9651, 0.7271], ["O", 0.9932, 0.0016, 0.9647], ["Ga", 0.6322, 0.0906, 0.832], ["O", 0.3407, 0.6791, 0.6436], ["O", 0.9936, 0.2494, 0.7563], ["Ga", 0.1326, 0.948, 0.6634], ["O", 0.4802, 0.9071, 0.8451], ["O", 0.8354, 0.6625, 0.6438], ["O", 0.631, 0.6111, 0.8331]]}, "structure_after_r2scan": {"lattice_angstrom": [[9.228, 5.328, 0.0], [-9.228, 5.328, 0.0], [0.0, 0.0, 45.199]], "sites_fractional": [["Si", 0.0009, 0.4978, 0.6065], ["Si", 0.1681, 0.8302, 0.6056], ["Si", 0.0031, 0.0009, 0.6069], ["Si", 0.1682, 0.3342, 0.6053], ["Si", 0.3346, 0.6672, 0.6071], ["Si", 0.334, 0.1663, 0.6066], ["Si", 0.4996, 0.4995, 0.6057], ["Si", 0.6706, 0.8316, 0.6056], ["Si", 0.5019, 0.9956, 0.6051], ["Si", 0.6645, 0.3289, 0.6067], ["Si", 0.8312, 0.6616, 0.6071], ["Si", 0.8371, 0.1693, 0.6067], ["C", 0.1673, 0.6646, 0.5924], ["C", 0.3349, 0.9994, 0.5926], ["C", 0.1681, 0.1659, 0.5924], ["C", 0.3346, 0.5012, 0.5924], ["C", 0.5028, 0.8311, 0.5922], ["C", 0.4999, 0.3325, 0.5928], ["C", 0.6682, 0.6644, 0.5921], ["C", 0.8363, 0.0007, 0.5932], ["C", 0.6674, 0.1648, 0.5925], ["C", 0.8324, 0.4969, 0.5933], ["C", 0.999, 0.831, 0.5934], ["C", 0.002, 0.3342, 0.592], ["Si", 0.1667, 0.6658, 0.5507], ["Si", 0.3336, 0.0002, 0.5507], ["Si", 0.1669, 0.1663, 0.5506], ["Si", 0.3335, 0.5006, 0.5507], ["Si", 0.5004, 0.8327, 0.5505], ["Si", 0.4998, 0.333, 0.5508], ["Si", 0.6671, 0.6661, 0.5505], ["Si", 0.8341, 0.0003, 0.551], ["Si", 0.6669, 0.1664, 0.5507], ["Si", 0.8329, 0.4994, 0.551], ["Si", 0.9992, 0.8327, 0.551], ["Si", 0.0004, 0.3337, 0.5506], ["C", 0.1667, 0.5, 0.5368], ["C", 0.3333, 0.8333, 0.5368], ["C", 0.1667, 1.0, 0.5368], ["C", 0.3333, 0.3333, 0.5368], ["C", 0.5, 0.6667, 0.5368], ["C", 0.5, 0.1667, 0.5368], ["C", 0.6667, 0.5, 0.5368], ["C", 0.8333, 0.8333, 0.5368], ["C", 0.6667, 1.0, 0.5368], ["C", 0.8333, 0.3333, 0.5368], ["C", 0.0, 0.6667, 0.5368], ["C", 0.0, 0.1667, 0.5368], ["Si", 0.1667, 0.5, 0.4949], ["Si", 0.3333, 0.8333, 0.4949], ["Si", 0.1667, 1.0, 0.4949], ["Si", 0.3333, 0.3333, 0.4949], ["Si", 0.5, 0.6667, 0.4949], ["Si", 0.5, 0.1667, 0.4949], ["Si", 0.6667, 0.5, 0.4949], ["Si", 0.8333, 0.8333, 0.4949], ["Si", 0.6667, 1.0, 0.4949], ["Si", 0.8333, 0.3333, 0.4949], ["Si", 0.0, 0.6667, 0.4949], ["Si", 0.0, 0.1667, 0.4949], ["C", 0.1667, 0.6667, 0.4809], ["C", 0.3333, 0.0, 0.4809], ["C", 0.1667, 0.1667, 0.4809], ["C", 0.3333, 0.5, 0.4809], ["C", 0.5, 0.8333, 0.4809], ["C", 0.5, 0.3333, 0.4809], ["C", 0.6667, 0.6667, 0.4809], ["C", 0.8333, 0.0, 0.4809], ["C", 0.6667, 0.1667, 0.4809], ["C", 0.8333, 0.5, 0.4809], ["C", 0.0, 0.8333, 0.4809], ["C", 0.0, 0.3333, 0.4809], ["Si", 0.1667, 0.6667, 0.4392], ["Si", 0.3333, 0.0, 0.4392], ["Si", 0.1667, 0.1667, 0.4392], ["Si", 0.3333, 0.5, 0.4392], ["Si", 0.5, 0.8333, 0.4392], ["Si", 0.5, 0.3333, 0.4392], ["Si", 0.6667, 0.6667, 0.4392], ["Si", 0.8333, 0.0, 0.4392], ["Si", 0.6667, 0.1667, 0.4392], ["Si", 0.8333, 0.5, 0.4392], ["Si", 0.0, 0.8333, 0.4392], ["Si", 0.0, 0.3333, 0.4392], ["C", 1.0, 0.5, 0.4254], ["C", 0.1667, 0.8333, 0.4254], ["C", 0.0, 0.0, 0.4254], ["C", 0.1667, 0.3333, 0.4254], ["C", 0.3333, 0.6667, 0.4254], ["C", 0.3333, 0.1667, 0.4254], ["C", 0.5, 0.5, 0.4254], ["C", 0.6667, 0.8333, 0.4254], ["C", 0.5, 1.0, 0.4254], ["C", 0.6667, 0.3333, 0.4254], ["C", 0.8333, 0.6667, 0.4254], ["C", 0.8333, 0.1667, 0.4254], ["Si", 1.0, 0.5, 0.3835], ["Si", 0.1667, 0.8333, 0.3835], ["Si", 0.0, 0.0, 0.3835], ["Si", 0.1667, 0.3333, 0.3835], ["Si", 0.3333, 0.6667, 0.3835], ["Si", 0.3333, 0.1667, 0.3835], ["Si", 0.5, 0.5, 0.3835], ["Si", 0.6667, 0.8333, 0.3835], ["Si", 0.5, 1.0, 0.3835], ["Si", 0.6667, 0.3333, 0.3835], ["Si", 0.8333, 0.6667, 0.3835], ["Si", 0.8333, 0.1667, 0.3835], ["C", 0.1667, 0.6667, 0.3695], ["C", 0.3333, 0.0, 0.3695], ["C", 0.1667, 0.1667, 0.3695], ["C", 0.3333, 0.5, 0.3695], ["C", 0.5, 0.8333, 0.3695], ["C", 0.5, 0.3333, 0.3695], ["C", 0.6667, 0.6667, 0.3695], ["C", 0.8333, 0.0, 0.3695], ["C", 0.6667, 0.1667, 0.3695], ["C", 0.8333, 0.5, 0.3695], ["C", 0.0, 0.8333, 0.3695], ["C", 0.0, 0.3333, 0.3695], ["H", 0.1667, 0.6667, 0.3458], ["H", 0.3333, 0.0, 0.3458], ["H", 0.1667, 0.1667, 0.3458], ["H", 0.3333, 0.5, 0.3458], ["H", 0.5, 0.8333, 0.3458], ["H", 0.5, 0.3333, 0.3458], ["H", 0.6667, 0.6667, 0.3458], ["H", 0.8333, 0.0, 0.3458], ["H", 0.6667, 0.1667, 0.3458], ["H", 0.8333, 0.5, 0.3458], ["H", 0.0, 0.8333, 0.3458], ["H", 0.0, 0.3333, 0.3458], ["Si", 0.9944, 0.4978, 0.0004], ["Si", 0.1654, 0.8335, 0.9988], ["Si", 0.0003, 0.0004, 0.0019], ["Si", 0.1636, 0.3334, 0.9998], ["Si", 0.3331, 0.6686, 0.9989], ["Si", 0.3271, 0.1646, 0.9995], ["Si", 0.4977, 0.5029, 0.9997], ["Si", 0.6655, 0.8318, 0.0016], ["Si", 0.5025, 0.0064, 0.9975], ["Si", 0.6636, 0.3354, 0.0002], ["Si", 0.8327, 0.6676, 0.0011], ["Si", 0.8334, 0.1673, 0.001], ["C", 0.1647, 0.6665, 0.0124], ["C", 0.333, 0.9997, 0.0127], ["C", 0.1651, 0.1681, 0.0145], ["C", 0.3309, 0.5015, 0.0135], ["C", 0.4992, 0.8366, 0.0128], ["C", 0.4955, 0.3332, 0.0129], ["C", 0.6658, 0.6664, 0.0146], ["C", 0.8321, 0.9997, 0.0144], ["C", 0.6667, 0.1691, 0.0134], ["C", 0.8307, 0.5002, 0.0145], ["C", 0.001, 0.8338, 0.0141], ["C", 0.998, 0.334, 0.0144], ["Si", 0.1665, 0.6667, 0.0551], ["Si", 0.3334, 0.9996, 0.055], ["Si", 0.1667, 0.1672, 0.0558], ["Si", 0.3328, 0.5003, 0.0553], ["Si", 0.4995, 0.8341, 0.0552], ["Si", 0.4987, 0.3332, 0.0552], ["Si", 0.6663, 0.6663, 0.056], ["Si", 0.8331, 1.0, 0.0561], ["Si", 0.6664, 0.1669, 0.0554], ["Si", 0.8327, 0.4996, 0.0559], ["Si", 0.0007, 0.8333, 0.0558], ["Si", 0.9996, 0.3335, 0.0558], ["C", 0.1667, 0.5, 0.0695], ["C", 0.3333, 0.8333, 0.0695], ["C", 0.1667, 1.0, 0.0695], ["C", 0.3333, 0.3333, 0.0695], ["C", 0.5, 0.6667, 0.0695], ["C", 0.5, 0.1667, 0.0695], ["C", 0.6667, 0.5, 0.0695], ["C", 0.8333, 0.8333, 0.0695], ["C", 0.6667, 1.0, 0.0695], ["C", 0.8333, 0.3333, 0.0695], ["C", 0.0, 0.6667, 0.0695], ["C", 0.0, 0.1667, 0.0695], ["Si", 0.1667, 0.5, 0.1114], ["Si", 0.3333, 0.8333, 0.1114], ["Si", 0.1667, 1.0, 0.1114], ["Si", 0.3333, 0.3333, 0.1114], ["Si", 0.5, 0.6667, 0.1114], ["Si", 0.5, 0.1667, 0.1114], ["Si", 0.6667, 0.5, 0.1114], ["Si", 0.8333, 0.8333, 0.1114], ["Si", 0.6667, 1.0, 0.1114], ["Si", 0.8333, 0.3333, 0.1114], ["Si", 0.0, 0.6667, 0.1114], ["Si", 0.0, 0.1667, 0.1114], ["C", 0.1667, 0.6667, 0.1254], ["C", 0.3333, 0.0, 0.1254], ["C", 0.1667, 0.1667, 0.1254], ["C", 0.3333, 0.5, 0.1254], ["C", 0.5, 0.8333, 0.1254], ["C", 0.5, 0.3333, 0.1254], ["C", 0.6667, 0.6667, 0.1254], ["C", 0.8333, 0.0, 0.1254], ["C", 0.6667, 0.1667, 0.1254], ["C", 0.8333, 0.5, 0.1254], ["C", 0.0, 0.8333, 0.1254], ["C", 0.0, 0.3333, 0.1254], ["Si", 0.1667, 0.6667, 0.1671], ["Si", 0.3333, 0.0, 0.1671], ["Si", 0.1667, 0.1667, 0.1671], ["Si", 0.3333, 0.5, 0.1671], ["Si", 0.5, 0.8333, 0.1671], ["Si", 0.5, 0.3333, 0.1671], ["Si", 0.6667, 0.6667, 0.1671], ["Si", 0.8333, 0.0, 0.1671], ["Si", 0.6667, 0.1667, 0.1671], ["Si", 0.8333, 0.5, 0.1671], ["Si", 0.0, 0.8333, 0.1671], ["Si", 0.0, 0.3333, 0.1671], ["C", 1.0, 0.5, 0.1809], ["C", 0.1667, 0.8333, 0.1809], ["C", 0.0, 0.0, 0.1809], ["C", 0.1667, 0.3333, 0.1809], ["C", 0.3333, 0.6667, 0.1809], ["C", 0.3333, 0.1667, 0.1809], ["C", 0.5, 0.5, 0.1809], ["C", 0.6667, 0.8333, 0.1809], ["C", 0.5, 1.0, 0.1809], ["C", 0.6667, 0.3333, 0.1809], ["C", 0.8333, 0.6667, 0.1809], ["C", 0.8333, 0.1667, 0.1809], ["Si", 1.0, 0.5, 0.2228], ["Si", 0.1667, 0.8333, 0.2228], ["Si", 0.0, 0.0, 0.2228], ["Si", 0.1667, 0.3333, 0.2228], ["Si", 0.3333, 0.6667, 0.2228], ["Si", 0.3333, 0.1667, 0.2228], ["Si", 0.5, 0.5, 0.2228], ["Si", 0.6667, 0.8333, 0.2228], ["Si", 0.5, 1.0, 0.2228], ["Si", 0.6667, 0.3333, 0.2228], ["Si", 0.8333, 0.6667, 0.2228], ["Si", 0.8333, 0.1667, 0.2228], ["C", 0.1667, 0.6667, 0.2368], ["C", 0.3333, 0.0, 0.2368], ["C", 0.1667, 0.1667, 0.2368], ["C", 0.3333, 0.5, 0.2368], ["C", 0.5, 0.8333, 0.2368], ["C", 0.5, 0.3333, 0.2368], ["C", 0.6667, 0.6667, 0.2368], ["C", 0.8333, 0.0, 0.2368], ["C", 0.6667, 0.1667, 0.2368], ["C", 0.8333, 0.5, 0.2368], ["C", 0.0, 0.8333, 0.2368], ["C", 0.0, 0.3333, 0.2368], ["H", 0.1667, 0.6667, 0.2604], ["H", 0.3333, 0.0, 0.2604], ["H", 0.1667, 0.1667, 0.2604], ["H", 0.3333, 0.5, 0.2604], ["H", 0.5, 0.8333, 0.2604], ["H", 0.5, 0.3333, 0.2604], ["H", 0.6667, 0.6667, 0.2604], ["H", 0.8333, 0.0, 0.2604], ["H", 0.6667, 0.1667, 0.2604], ["H", 0.8333, 0.5, 0.2604], ["H", 0.0, 0.8333, 0.2604], ["H", 0.0, 0.3333, 0.2604], ["O", 0.8475, 0.1778, 0.6419], ["O", 0.5149, 0.025, 0.9612], ["Ga", 0.8216, 0.1684, 0.7704], ["Zr", 0.3488, 0.3958, 0.8258], ["Ga", 0.0808, 0.9859, 0.8198], ["O", 0.789, 0.1015, 0.8064], ["Zr", 0.2231, 0.4911, 0.8807], ["O", 0.7692, 0.3959, 0.861], ["Zr", 0.0302, 0.6988, 0.7927], ["Ga", 0.3192, 0.7248, 0.8358], ["Ga", 0.83, 0.7469, 0.8358], ["Zr", 0.1855, 0.2221, 0.6738], ["O", 0.5395, 0.0673, 0.8954], ["O", 0.6827, 0.145, 0.6889], ["O", 0.9659, 0.9531, 0.9116], ["O", 0.3466, 0.3626, 0.6973], ["O", 0.6375, 0.4902, 0.7276], ["Ga", 0.9153, 0.0763, 0.725], ["O", 0.1773, 0.9203, 0.773], ["O", 0.3088, 0.2095, 0.7527], ["O", 0.0017, 0.3991, 0.8697], ["O", 0.4999, 0.5254, 0.9641], ["O", 0.2566, 0.0039, 0.8343], ["O", 0.2542, 0.9178, 0.9069], ["Zr", 0.0227, 0.1121, 0.8787], ["O", 0.1745, 0.3331, 0.6411], ["O", 0.5293, 0.7393, 0.6914], ["O", 0.6746, 0.5508, 0.9106], ["O", 0.0224, 0.0084, 0.6438], ["O", 0.9525, 0.666, 0.8388], ["O", 0.6705, 0.8305, 0.9649], ["O", 0.6619, 0.342, 0.9638], ["O", 0.363, 0.5779, 0.8437], ["O", 0.6486, 0.3116, 0.6431], ["Ga", 0.5565, 0.9079, 0.8872], ["O", 0.8775, 0.4393, 0.6965], ["O", 0.9933, 0.2016, 0.6935], ["Ga", 0.8686, 0.2717, 0.6763], ["O", 0.9574, 0.1905, 0.9131], ["O", 0.676, 0.818, 0.6418], ["O", 0.8371, 0.6639, 0.9652], ["O", 0.7338, 0.0209, 0.7401], ["O", 0.98, 0.4871, 0.9637], ["O", 0.5054, 0.5078, 0.6422], ["Ga", 0.8135, 0.2681, 0.8818], ["O", 0.4974, 0.9855, 0.642], ["Zr", 0.502, 0.6672, 0.9349], ["Zr", 0.6706, 0.4103, 0.8246], ["O", 0.1624, 0.832, 0.9614], ["O", 0.1494, 0.327, 0.9642], ["Zr", 0.5695, 0.0594, 0.7281], ["O", 0.2845, 0.4382, 0.7886], ["O", 0.3033, 0.1445, 0.9637], ["O", 0.4611, 0.3226, 0.8592], ["O", 0.2103, 0.1235, 0.8921], ["O", 0.002, 0.75, 0.6911], ["O", 0.1937, 0.6692, 0.8685], ["Ga", 0.1869, 0.2659, 0.7704], ["O", 0.7639, 0.0887, 0.8666], ["O", 0.7547, 0.2718, 0.7495], ["Zr", 0.626, 0.6589, 0.6697], ["O", 0.1673, 0.8232, 0.6417], ["Zr", 0.5043, 0.1494, 0.6686], ["Ga", 0.4485, 0.3327, 0.726], ["O", 0.1862, 0.1682, 0.8055], ["Zr", 0.3818, 0.0991, 0.8748], ["Ga", 0.4387, 0.8183, 0.6695], ["Zr", 0.3715, 0.1089, 0.7933], ["Ga", 0.5022, 0.4064, 0.8973], ["Zr", 0.8368, 0.9898, 0.9384], ["O", 0.9938, 0.4921, 0.6429], ["O", 0.3361, 0.1648, 0.6438], ["Ga", 0.9839, 0.568, 0.8688], ["O", 0.4806, 0.3308, 0.8006], ["O", 0.9943, 0.6692, 0.747], ["Ga", 0.9352, 0.5857, 0.668], ["O", 0.8451, 0.1634, 0.9642], ["O", 0.5472, 0.1603, 0.8286], ["O", 0.4107, 0.9312, 0.6972], ["O", 0.2052, 0.6995, 0.8047], ["O", 0.3956, 0.4949, 0.9047], ["O", 0.9347, 0.8278, 0.8003], ["O", 0.5012, 0.2037, 0.7112], ["Zr", 0.8097, 0.5198, 0.9348], ["O", 0.9891, 0.632, 0.9083], ["O", 0.1827, 0.0367, 0.6943], ["Zr", 0.0976, 0.8864, 0.7306], ["Zr", 0.8063, 0.4736, 0.7399], ["O", 0.1799, 0.3023, 0.8578], ["Ga", 0.0091, 0.3424, 0.9434], ["Zr", 0.1671, 0.0114, 0.9334], ["O", 0.7785, 0.308, 0.9195], ["Zr", 0.2066, 0.7204, 0.9263], ["O", 0.3429, 0.6822, 0.962], ["O", 0.4815, 0.0509, 0.7676], ["O", 0.6681, 0.8575, 0.91], ["O", 0.4652, 0.233, 0.9138], ["O", 0.8212, 0.4964, 0.7887], ["O", 0.3947, 0.7461, 0.9067], ["Ga", 0.5837, 0.1799, 0.9349], ["O", 0.9406, 0.9402, 0.8501], ["O", 0.145, 0.5035, 0.9204], ["O", 0.9447, 0.9275, 0.7318], ["O", 0.998, 0.9938, 0.9653], ["Ga", 0.6494, 0.0622, 0.8324], ["O", 0.339, 0.6759, 0.6429], ["O", 0.0059, 0.2109, 0.7565], ["Ga", 0.0878, 0.9028, 0.6643], ["O", 0.4982, 0.8819, 0.8466], ["O", 0.8222, 0.6503, 0.6448], ["O", 0.6541, 0.5881, 0.8335]]}, "definitions": "The barrier for holes is the channel's valence edge less the insulator's, and that for electrons is the insulator's conduction edge less the channel's. By our own rule, the glass's valence edge passes over one filled level for every 20 anions, which in oxides usually puts it 0.2 to 0.7 eV under the highest, and with nitrogen can put it further. Its conduction edge passes over up to as many empty levels that are spread over fewer than ten atoms.", "run_times": ["r²SCAN and HSE06 on the channel's crystal (8 atoms): 8 s on 16 vCPUs (Intel Xeon).", "melt, quench and vibrations of the glass with PET-MAD, 6 runs (110 atoms): 1,661 to 1,994 s each on 4 vCPUs (AMD EPYC).", "r²SCAN relaxation of the glass in the DFT code, 6 runs (110 atoms): 145 to 671 s each on 16 vCPUs (AMD EPYC, Intel Xeon).", "levels of the glass in the DFT code, once with HSE06 and twice with dielectric-dependent PBE0, 6 runs (110 atoms): 253 to 833 s each on 16 vCPUs (AMD EPYC, Intel Xeon).", "melt and quench of the insulator on the channel with PET-MAD, 10 runs (279 atoms): 617 to 3,251 s each on 16 vCPUs (AMD EPYC, Intel Xeon).", "r²SCAN relaxation of the stack in the DFT code, 10 runs (375 atoms): 192 to 665 s each on 16 vCPUs (AMD EPYC, Intel Xeon)."]}